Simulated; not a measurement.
{"formula": "PbFeGe3O7(OH)2·H2O", "space_group": "P2_1/m", "property": "refractive index and optical absorption", "method": {"name": "r²SCAN+U by independent particles, moved to HSE06's gap, without excitons, local fields, phonons or spin–orbit coupling", "program": "dft", "known_error": "We have no test on magnets, and in our tests on 54 other crystals with direct gaps over 1.2 eV, it missed the refractive index measured below the gap by 3% on average."}, "notes": ["Those differ slightly, which adds to the error of any difference between the runs, and can by itself fail a check.", "In a magnet one shift for all transitions is crude, and those within an ion's own shell, which colour many such crystals, are missing. If p, d or f levels of Pb form a band edge, spin–orbit coupling mixes them, which can brighten a weak or forbidden transition, though not one that parity forbids, and can shrink the spread between polarisations.", "Spin–orbit coupling, which is left out, narrows the band gap by an estimated 0.21 eV, and may move the onsets by as much.", "The onsets share the error of HSE06's gap. In our tests on 44 magnetic insulators of 3d metals, HSE06 missed the measured gap, mostly an edge of absorption, by 0.7 eV on average, and was usually too wide.", "The remaining notes are on the crystal's structure and ground state.", "In our tests on oxides, the gap in r²SCAN with a U missed measured ones by 0.5 eV on average, and was about as often too wide as too narrow.", "With spin–orbit coupling a gap in r²SCAN+U is usually too narrow, so it needn't be nearer the real one than the gap without.", "r²SCAN+U can choose the wrong magnetic order, or give one to a crystal that really has none."], "caution": "The crystal's structure or ground state is in some doubt; see the notes after the results.", "values": {"refractive_index_at_long_wavelengths": 1.88, "electronic_permittivity": 3.53, "refractive_index_at_589_nm": 1.92, "refractive_index_at_589_nm_by_polarisation": {"at 26° from a": 1.9, "along b": 1.93, "at 48° from c": 1.93}, "birefringence_at_long_wavelengths": 0.027, "birefringence_at_589_nm": 0.034, "abbe_number": 32, "onset_of_direct_absorption_at_1_per_μm_eV": 4.19, "onset_above_band_gap_eV": 1.02, "onset_of_direct_absorption_at_10_per_μm_eV": 5.1, "direct_absorption_at_589_nm_per_μm": 0, "efficiency_of_an_ideal_solar_cell_0.5_μm_thick_by_direct_absorption_percent": 0.4}, "structure": {"cell": {"a": 5.414, "b": 13.59, "c": 5.91, "beta": 111.95}, "sites": [["Pb", "2e", 0.3234, 0.25, 0.149], ["Fe", "2a", 0, 0, 0], ["Ge", "2d", 0.5, 0, 0.5], ["Ge", "4f", 0.0023, 0.629, 0.4639], ["O", "2e", 0.0735, 0.25, 0.4739], ["O", "2e", 0.6834, 0.25, 0.9559], ["O", "4f", 0.1387, 0.1129, 0.8514], ["O", "4f", 0.1596, 0.0616, 0.3749], ["O", "4f", 0.3469, 0.6111, 0.5999], ["O", "4f", 0.3965, 0.5565, 0.1893], ["H", "4f", 0.3457, 0.6906, 0.1447], ["H", "4f", 0.4552, 0.0601, 0.867]], "relaxed_in": "r²SCAN+U (U = 2.5 eV on Fe)", "starting_structure": "a measured one from the Crystallography Open Database"}, "ground_state": {"method": "r²SCAN+U", "program": "dft", "energy_above_hull_meV_per_atom": 0, "magnetic_order": "antiferromagnetic"}, "notes_on_the_results": {"notes": ["Every transition is moved up by 0.48 eV, which makes the least direct gap 3.18 eV, as in HSE06. That is also its band gap.", "The transition across r²SCAN+U's least direct gap is forbidden or nearly so: its Kane energy 2|p|²/m is under 0.01 eV. The first transition at that point whose mean Kane energy is 1 eV or more lies 1.81 eV higher.", "Direct absorption that is under 1 per μm, but can still matter in a thick piece, begins at the least direct gap of 3.18 eV.", "Some polarisation reaches 1 per μm at 4.16 eV, and at 4.68 eV all of them do, a spread of 0.52 eV. The first polarisation lies at 48° from a and the last at 27° from a, 75° apart.", "Up to 10 eV, the mean ε₂, smoothed, has a peak of 3.8 at 7.1 eV.", "Sunlight (AM1.5G) offers 1.1 mA/cm² above the band gap of 3.17 eV, of which a film 500 nm thick on a mirror, with no reflection at its front, absorbs 0.2. With only the radiative loss of a perfect absorber with that gap, a film's efficiency would be 0.4%.", "The remaining notes are on the crystal's structure and ground state.", "The ground state's band edges weren't searched for again with spin–orbit coupling, so its gap with that may be too wide."]}, "run_times": {"this_property": ["HSE06 single point with band energies (76 atoms, 8 k-points, bands at 4 k-points, spin-polarised): 2.6 min on 32 vCPUs (AMD EPYC).", "PBEsol+U single point, 2 runs (76 atoms, 4 k-points, spin-polarised): 28 to 31 s each on 4 vCPUs (AMD EPYC).", "PBEsol+U search for the lowest filling of the orbitals (76 atoms, 4 k-points, spin-polarised, light settings): 90 s on 16 vCPUs (AMD EPYC).", "HSE06 single point with band energies (76 atoms, 8 k-points, bands at 4 k-points, spin-polarised): 23 min on 32 vCPUs (AMD EPYC).", "r²SCAN+U single point with independent-particle optics, 2 runs (76 atoms, 48 k-points, spin-polarised): 5.3 min (1 k-point for the optics, 128 empty bands) and 2.3 h (210 empty bands) on 16 vCPUs (AMD EPYC).", "Together these used 52 vCPU-hours."]}}